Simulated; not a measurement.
{"formula": "Cs2SeO4", "space_group": "Pnma", "property": "relaxed structure and formation energy", "method": {"name": "r²SCAN", "program": "dft", "known_error": "On oxides and halides in our tests, it missed measured formation enthalpies by 0.07 eV per atom and volumes by 1% on average. Its competing phases and elements may have used one too. Put on one zero, their energies agreed within 0.13 meV per atom in nine of ten, but about one magnetic run in fifty ended in another state."}, "notes": ["A learned potential took the relaxation's first steps, and DFT finished it. No distortion of lower symmetry was looked for, except any that an order of spins or orbitals brings, so the crystal may be unstable against one.", "The hull is built from a list of measured and predicted phases of these elements, in the same method. Most of those were relaxed by a learned potential and then loosely by DFT, which in a few left the potential's cell as it was.", "A label such as Cs1 counts that element's sites, in the structure's order.", "The formation energy is relative to bcc Cs, trigonal Se and O₂ molecules.", "The gap in r²SCAN is typically 20 to 30% too narrow, by our tests."], "values": {"formation_energy_eV_per_atom": -1.561, "energy_above_hull_meV_per_atom": 0, "cohesive_energy_eV_per_atom": 3.74, "band_gap_eV": 4.91, "gap_is_direct": true, "least_direct_gap_eV": 4.91, "density_g_per_cm3": 4.44, "volume_Å3_per_atom": 21.85, "magnetic_order": "none", "dimensions_of_bonding": 3, "is_polar": false, "nearest_neighbours_Å": {"Se–O": 1.65, "Cs–O": 3.06}, "neighbours": {"Cs1": "9 O at 3.06 to 3.49 Å", "Cs2": "10 O at 3.08 to 3.57 Å [1 more O at 3.83 Å]", "Se": "4 O (3 at 1.65 and 1 at 1.66 Å) [SeO₄ tetrahedron]", "O1": "1 Se at 1.66 Å and 5 Cs at 3.08 to 3.57 Å", "O2": "1 Se at 1.65 Å and 4 Cs (1 at 3.08, 1 at 3.29 and 2 at 3.49 Å)", "O3": "1 Se at 1.65 Å and 5 Cs at 3.06 to 3.45 Å"}, "shortest_distances_of_other_pairs_Å": {"Cs–Se": 3.69}, "lowest_mixture_of_other_formulas": [{"formula": "Cs3(SeO4)2", "space_group": "C2/m", "share_of_atoms": 0.464, "formation_energy_eV_per_atom": -1.291, "structure_is_from": "the Materials Project"}, {"formula": "Cs2SeO3", "space_group": "Pnma", "share_of_atoms": 0.429, "formation_energy_eV_per_atom": -1.587, "structure_is_by_analogy": true}, {"formula": "CsO2", "space_group": "C2/c", "share_of_atoms": 0.107, "formation_energy_eV_per_atom": -0.957, "structure_is_from": "our own calculations"}], "energy_above_that_mixture_meV_per_atom": -179}, "measured": ["Measured at an unlisted temperature: a = 8.378 Å, b = 6.434 Å and c = 11.276 Å (Acta Crystallographica C 47, 638, 1991; COD 2020342). The relaxed volume is 0.7% larger. In the measured cell, the relaxed fractional coordinates put every atom within 0.05 Å of its measured place.", "Measured: density 4.45 g/cm³.", "Measured: density 4.4528 g/cm³ (293 K).", "Measured: formation enthalpy -272.34 kcal/mol, or -1.6871 eV/atom (298 K).", "Measured: formation enthalpy -272.34 kcal/mol (298 K).", "Measured: volume 21.71 Å³/atom (diffraction)."], "structure": {"cell": {"a": 8.415, "b": 6.436, "c": 11.296}, "sites": [["Cs", "4c", 0.0114, 0.25, 0.2028], ["Cs", "4c", 0.3264, 0.25, 0.9094], ["Se", "4c", 0.2649, 0.25, 0.5808], ["O", "4c", 0.2011, 0.25, 0.4422], ["O", "4c", 0.4605, 0.25, 0.5858], ["O", "8d", 0.1955, 0.0405, 0.6477]], "relaxed_in": "r²SCAN", "before_relaxation": {"source": "a measured one from the Crystallography Open Database", "space_group": "Pnma", "cell": {"a": 8.378, "b": 6.434, "c": 11.276}, "sites": [["Cs", "4c", 0.0105, 0.25, 0.2061], ["Cs", "4c", 0.3232, 0.25, 0.91], ["Se", "4c", 0.2652, 0.25, 0.5812], ["O", "4c", 0.1978, 0.25, 0.4454], ["O", "4c", 0.4608, 0.25, 0.5822], ["O", "8d", 0.1968, 0.0418, 0.6475]]}}, "notes_on_the_results": {"notes": ["Learned potentials relaxed some other structures of this formula and put them higher, and DFT didn't calculate them, so one may still be lower. The nearest is in space group Fddd, and is estimated to lie about 45 meV per atom higher.", "The relaxed crystal is itself among the listed phases, one from the Materials Project, and the Materials Project or the COD lists a sample in its space group.", "No moments survive from a start with parallel spins.", "The band gap is direct, at Γ. The valence bands are as high at a point near k = (0, 0.25, 0), to within 0.01 eV. Here k is in the reciprocal axes of the conventional cell."]}, "run_times": {"relaxation_and_ground_state": ["The learned potential PET-MAD, first guess at the structure, which DFT may not use (28 atoms): 18 s on 4 vCPUs (Intel Xeon).", "r²SCAN single point (28 atoms, 18 k-points, spin-polarised): 26 s on 4 vCPUs (AMD EPYC).", "r²SCAN single point (28 atoms, 72 k-points): 17 s on 16 vCPUs (AMD EPYC).", "r²SCAN relaxation (28 atoms, 18 k-points, 5 steps): 13 s on 16 vCPUs (AMD EPYC).", "r²SCAN single point with band energies, 2 runs (28 atoms, 18 k-points): 13 s (bands at 11 k-points) and 20 s (bands at 55 k-points) on 16 vCPUs (AMD EPYC).", "Together these used 20 vCPU-minutes."]}}